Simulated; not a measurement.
{"formula": "K2HfF6", "space_group": "Fm-3m", "property": "electronic permittivity and Born charges", "method": {"name": "HSE06 perturbation theory, with the ions held, on the structure from r²SCAN", "program": "dft", "known_error": "In our tests of HSE06 on 19 crystals without moments, the electronic permittivity was typically 2% from the measured one, and at worst 35% too low."}, "notes": ["The indices and the reflectance, at normal incidence, hold well below the gap and above the vibrations, and the polarisability is by Clausius and Mossotti's relation.", "Tensors have x along a and y in the plane of a and b, and a Born tensor is that of the atom at its site's listed position, with a row for each direction of the field.", "The values leave out spin–orbit coupling.", "The remaining notes are on the crystal's structure and ground state.", "A real form can lie above another if it is made at high pressure or temperature. DFT can also misrank two forms, as r²SCAN puts rutile above anatase, and hcp Co above bcc.", "The gap of a halide in r²SCAN is typically 25 to 35% too narrow, by our tests."], "caution": "Some of these results are doubtful; see the notes after them.", "structure": {"cell": {"a": 8.506}, "sites": [["K", "8c", 0.25, 0.25, 0.25], ["Hf", "4a", 0, 0, 0], ["F", "24e", 0.2342, 0, 0]], "relaxed_in": "r²SCAN", "starting_structure": "a calculated one from the Materials Project"}, "values": {"electronic_permittivity": 1.93, "refractive_index": 1.39, "principal_refractive_indices": [1.388, 1.388, 1.388], "birefringence": 0.0, "reflectance_below_the_gap": 0.026, "electronic_polarisability_Å3_per_formula_unit": 8.68, "electronic_permittivity_tensor": [[1.93, 0, 0], [0, 1.93, 0], [0, 0, 1.93]], "born_charges_e": [{"site": "K", "mean": 1.17}, {"site": "Hf", "mean": 4.03}, {"site": "F", "mean": -1.06, "tensor": [[-1.56, 0, 0], [0, -0.81, 0], [0, 0, -0.81]]}]}, "measured": ["Measured on K2HfF6 (monoclinic, C2/c): refractive index 1.449 (single crystal, least principal value).", "Measured on K2HfF6 (C2/c): refractive index 1.461 (at 589 nm, middle principal value)."], "ground_state": {"method": "r²SCAN", "program": "dft", "energy_above_hull_meV_per_atom": 92, "magnetic_order": "none"}, "notes_on_the_results": {"notes": ["The structure's stability wasn't tested in HSE06. In r²SCAN a vibration at Γ is imaginary, at 80i cm⁻¹.", "The remaining notes are on the crystal's structure and ground state.", "The crystal lies 92 meV per atom above another structure of this formula, one from the Materials Project in space group C2/c."]}, "run_times": {"this_property": ["HSE06 single point (9 atoms, 16 k-points): 9 s on 16 vCPUs (Intel Xeon).", "HSE06 DFPT permittivity and Born charges with their ground state (9 atoms, 16 k-points, further k-points of its own for the field's response): 20 s on 16 vCPUs (Intel Xeon).", "Together these used 7.7 vCPU-minutes."]}}